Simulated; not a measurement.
{"formula": "CsBeGaI4", "space_group": "P2_1/m", "property": "relaxed structure and formation energy", "method": {"name": "r²SCAN+rVV10", "program": "our DFT code"}, "notes": ["The values with spin–orbit coupling rest on a further run, with no atom moved. All the others leave it out. In our tests on six compounds, our DFT code and VASP differed by 0.01 eV per atom on average in the coupling's effect on the formation energy.", "The hull is built from a list of measured and predicted phases of these elements, in the same method. Most of those were relaxed by a learned potential and then loosely by DFT, which in a few left the potential's cell as it was.", "A label such as I1 counts that element's sites, in the structure's order.", "The formation energy is relative to bcc Cs, hcp Be, α-Ga and solid I₂.", "Our list of phases has no other structure of this formula, so none was compared.", "The gap of a halide in r²SCAN+rVV10 is typically 25 to 35% too narrow, by our tests.", "With spin–orbit coupling a gap in r²SCAN+rVV10 is usually too narrow, so it needn't be nearer the real one than the gap without."], "structure": {"cell": {"a": 6.832, "b": 7.853, "c": 10.771, "beta": 114.2}, "sites": [["Cs", "2e", 0.2004, 0.25, 0.4164], ["Be", "2e", 0.6695, 0.25, 0.8017], ["Ga", "2e", 0.3046, 0.25, 0.9804], ["I", "2e", 0.8651, 0.25, 0.6595], ["I", "2e", 0.9007, 0.25, 0.0416], ["I", "4f", 0.5495, 0.4958, 0.2457]], "relaxed_in": "r²SCAN+rVV10", "before_relaxation": {"source": "a calculated one from the Alexandria database", "space_group": "P2_1/m", "cell": {"a": 7.548, "b": 8.059, "c": 10.332, "beta": 109.43}, "sites": [["Cs", "2e", 0.2306, 0.25, 0.433], ["Be", "2e", 0.7048, 0.25, 0.8179], ["Ga", "2e", 0.2666, 0.25, 0.9619], ["I", "2e", 0.8901, 0.25, 0.6634], ["I", "2e", 0.908, 0.25, 0.0547], ["I", "4f", 0.4959, 0.5063, 0.2246]]}}, "values": {"formation_energy_eV_per_atom": -0.891, "energy_above_hull_meV_per_atom": 52, "cohesive_energy_eV_per_atom": 2.82, "band_gap_eV": 3.24, "gap_is_direct": false, "least_direct_gap_eV": 3.26, "density_g_per_cm3": 4.53, "volume_Å3_per_atom": 37.65, "magnetic_order": "none", "formation_energy_with_spin_orbit_eV_per_atom": -0.875, "band_gap_with_spin_orbit_eV": 3.12, "least_direct_gap_with_spin_orbit_eV": 3.14, "dimensions_of_bonding": 3, "is_polar": false, "nearest_neighbours_Å": {"Be–I": 2.41, "Ga–I": 3.09, "Cs–I": 3.7}, "neighbours": {"Cs": "11 I at 3.70 to 4.49 Å and 1 Be at 4.07 Å", "Be": "4 I (2 at 2.41 and 2 at 2.42 Å) [BeI₄ tetrahedron]", "Ga": "6 I at 3.09 to 3.59 Å [1 more I at 3.85 Å]", "I1": "1 Be at 2.41 Å, 1 Ga at 3.53 Å and 4 Cs (2 at 4.00, 1 at 4.13 and 1 at 4.21 Å)", "I2": "1 Be at 2.41 Å, 1 Ga at 3.09 Å and 1 Cs at 3.70 Å", "I3": "1 Be at 2.42 Å, 2 Ga at 3.28 and 3.59 Å and 3 Cs (1 at 3.88, 1 at 4.05 and 1 at 4.49 Å)"}, "shortest_distances_of_other_pairs_Å": {"Be–Ga": 3.72}, "lowest_mixture_of_other_formulas": [{"formula": "CsBeI3", "space_group": "C2/m", "share_of_atoms": 0.357, "formation_energy_eV_per_atom": -1.146, "structure_is_by_analogy": true}, {"formula": "CsGaI3", "space_group": "P2_1/c", "share_of_atoms": 0.357, "formation_energy_eV_per_atom": -1.104, "structure_is_from": "Alexandria"}, {"formula": "BeI2", "space_group": "I4_1/acd", "share_of_atoms": 0.214, "formation_energy_eV_per_atom": -0.65, "structure_is_from": "the Materials Project"}, {"formula": "Ga", "share_of_atoms": 0.071}], "energy_above_that_mixture_meV_per_atom": 52}, "notes_on_the_results": {"notes": ["DFT reaches this structure both by itself and after a learned potential has taken the relaxation's first steps. No distortion of lower symmetry was looked for, except any that an order of spins or orbitals brings, so the crystal may be unstable against one.", "Through its 4 I, Be shares edges with 2 Ga, and corners with 2 Ga. Through its 6 I, Ga shares edges with 2 Be and 2 Ga, and corners with 2 Be. That count leaves out Cs.", "No moments survive from a start with parallel spins.", "The band gap is indirect, from the zone-boundary point k = (0.5, 0, 0) to a point near k = (0.5, 0.33, 0). At their nearest, the two edges' k-points lie 0.27 Å⁻¹ apart. The least direct gap lies at the zone-boundary point k = (0.5, 0, 0). Here k is in the reciprocal axes of the conventional cell."], "on_the_method": {"known_error": "On compounds with a large volume per atom in our tests, it missed measured formation enthalpies by 0.06 eV per atom and volumes by 1.7% on average. Its competing phases and elements may have used any of our builds. Put on one zero, their energies agreed within 0.13 meV per atom in nine of ten, but about one magnetic run in fifty ended in another state."}}, "run_times": {"relaxation_and_ground_state": ["The learned potential PET-MAD, first guess at the structure, which DFT may not use (14 atoms): 11 s on 4 vCPUs (AMD EPYC).", "Our DFT code, r²SCAN+rVV10 single point, 2 runs (14 atoms, spin-polarised): 4 s (3×3×3 k-mesh) and 12 s (24 k-points) on 16 vCPUs.", "Our DFT code, r²SCAN+rVV10 single point (14 atoms, 12 k-points): 15 s on 4 vCPUs (Intel Xeon).", "Our DFT code, r²SCAN+rVV10 relaxation, 4 runs (14 atoms): from 8 s (12 k-points, 2 steps) to 40 s (72 k-points, 2 steps) on 16 vCPUs (Intel Xeon), summing to 84 s.", "Our DFT code, r²SCAN+rVV10 single point with band energies, 2 runs (14 atoms, 24 k-points): 7 s (bands at 52 k-points) and 13 s (bands at 30 k-points) on 16 vCPUs.", "Our DFT code, r²SCAN+rVV10+SOC single point with band energies, 2 runs (14 atoms, 12 k-points): 28 s (with a search for the band edges over many further k-points) and 33 s (bands at 13 k-points) on 16 vCPUs (Intel Xeon).", "Together these used 50 vCPU-minutes."]}}